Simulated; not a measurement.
{"formula": "Ta2O5", "space_group": "C2/c", "property": "point defect", "of": {"defect": "Ce on Ta's site"}, "method": {"name": "HSE06 supercell at one k-point, with the atoms relaxed from where r²SCAN left them after a search in PBEsol, and corrected for its size, with r²SCAN's changes of energy in a larger supercell of 168 atoms", "program": "VASP 6.6.1, with our DFT code for the band gap and the permittivities, and pydefect 0.10.1 for the correction", "known_error": "Levels of a 4f shell weren't checked against measurement, but in r²SCAN Eu's lay 1.1 and 2.9 eV nearer the valence band, in two crystals, than an empirical model of spectra puts them; those tests had no larger supercell and no relaxation in the hybrid. This method failed a later check on impurities of many sorts, though it would have passed without the cases in Ge. It missed 11 of 52 measured levels, and we allowed at most a fifth. With each missed one put at a band edge, it was off by 17% of the gap on average, and a guess of mid-gap by 24%. That leaves out 54 more, which it hadn't settled or hadn't been run for. Of the 33 in hosts other than Ge it missed 2, and was off by 9%, against that guess's 24%."}, "notes": ["Charges from +1 to −2 were calculated, in a supercell of 70 atoms whose images lie 9.7 Å apart. There, at one mean-value k-point, away from Γ, VASP relaxed 30 defect structures with PBEsol, and then, with r²SCAN, the best at each charge that the defect held. A relaxation stops, often at its first step in the second functional, once it is predicted to gain under 4 meV more in the first or 8 meV in the second, and that gain is counted. One that runs out of steps may have up to 50 meV left. The size correction (after Kumagai and Oba) uses a static permittivity of 20 to 47 by axis.", "Where Ce has a partly filled d or f shell, its levels are less sure, since its starting structures and spins come from semilocal functionals, and a hybrid too can misplace such a shell. Spin–orbit coupling is left out, though it is strong in the f shell of Ce.", "This Ce has no valence electron left to give once the defect's charge is −1, so at +1 the further holes are on the host's atoms. Only the nearest neighbours are listed, so longer bonds may be left out.", "In such a compound of Ta, HSE06's gap may be too wide as well as too narrow, and the levels' depths err with it.", "The remaining notes are on the crystal's structure and ground state.", "In a wide-gap oxide of Ti, V, Nb, Ta, Mo or W, the gap in r²SCAN is typically 0 to 15% below the measured edge of absorption, by our tests."], "caution": "Some of these results are doubtful; see the notes after them.", "structure": {"cell": {"a": 12.82, "b": 4.867, "c": 5.534, "beta": 103.83}, "sites": [["Ta", "8f", 0.1403, 0.2463, 0.2653], ["O", "4e", 0, 0.1032, 0.25], ["O", "8f", 0.1103, 0.4452, 0.975], ["O", "8f", 0.2049, 0.0707, 0.6276]], "relaxed_in": "r²SCAN", "starting_structure": "a calculated one from the Open Quantum Materials Database"}, "values": {"host_band_gap_eV": 4.7, "stable_charges": [1, -1, -2], "transition_levels": [{"charges": "+1/-1", "above_valence_band_eV": 1.0, "below_conduction_band_eV": 3.7}, {"charges": "-1/-2", "above_valence_band_eV": 3.64, "below_conduction_band_eV": 1.06}]}, "ground_state": {"method": "r²SCAN", "program": "our DFT code", "energy_above_hull_meV_per_atom": 0, "magnetic_order": "none"}, "notes_on_the_results": {"notes": ["VASP then relaxed the perfect cell and four of the defect's structures in HSE06, on the same lattice. The perfect cell's atoms moved by up to 0.04 Å, which gained 0.08 eV, and the defect's structures were given the same moves beforehand. The valence-band top is the perfect cell's highest level, moved by r²SCAN's step from its k-point to the true top. The gap of 4.70 eV is HSE06's by our DFT code on r²SCAN's structure, plus the 0.01 eV by which relaxing widened it at the cell's k-point. These values leave out spin–orbit coupling, which narrows the ground state's gap by 0.04 eV.", "With r²SCAN, VASP also relaxed the states that are stable or nearly so in a larger supercell, of 168 atoms whose images lie 12.8 Å apart, and corrected them likewise. That changed their energies by +0.08 eV at +1, −0.01 eV at 0, −0.01 eV at −1 and +0.03 eV at −2. HSE06 wasn't run in that cell, and its energies at those charges are given the same changes.", "As the Fermi level rises through the gap, the defect's charge goes from +1 to −1, then −2. (+1/−1) lies 1.00 eV above the valence-band top and 3.70 eV below the conduction-band bottom. It takes more than one electron at once (negative U), and there the charge 0 lies 0.19 eV higher. (−1/−2) lies 3.64 eV above the valence-band top and 1.06 eV below the conduction-band bottom.", "Counting from the valence-band top, the study from r²SCAN's energies, in HSE06's gap of 4.69 eV on r²SCAN's structure, has (+1/−1) at 0.90 eV; (−1/−2) at 3.85 eV.", "At a charge of −1, it has 6 O at 2.04 to 2.36 Å, where Ta had 6 O at 1.83 to 2.15 Å. At a charge of −2, with one unpaired electron and 98% of the atoms' spin on one Ce, it has 6 O at 2.17 to 2.48 Å, where Ta had 6 O at 1.83 to 2.15 Å. At a charge of +1, it has 6 O at 2.04 to 2.46 Å, where Ta had 6 O at 1.83 to 2.15 Å, and lies 0.4 Å off the site, and one O atom has moved 0.8 Å off its site, and two O have formed a bond of 1.46 Å.", "The defect's own relaxation in HSE06 gained 0.04 eV at +1, 0.03 eV at 0, 0.01 eV at −1 and 0.07 eV at −2.", "The following capture's numbers are only for information, and aren't settled, since one of its two states isn't counted as stable. At a charge of 0 the defect can capture an electron from the conduction-band bottom, which frees 3.89 eV. The atoms then move, by 3.4 amu^½ Å in mass-weighted distance, and give 1.47 eV to phonons, so the emission peaks at 2.42 eV. Of that relaxation, 0.34 eV is the correction for the cell's size, mostly for the ions' polarisation beyond it. The motion and its forces are only those within the cell. By the forces that set off that motion, the phonons' mean energy is 52 meV, and so the Huang–Rhys factor is 28. That makes the band 0.65 eV wide at half its height in the cold, and 0.75 eV at 300 K. The two states' parabolas cross 1.00 eV up, which is the classical barrier to capture without light. Any error in HSE06's gap passes into these energies. This capture is at the level (0/−1), 0.81 eV above the valence-band top and 3.89 eV below the conduction-band bottom. That isn't among the levels above, since the state at a charge of 0 misses being stable by 0.19 eV where it comes nearest. In that state, with one unpaired electron and 75% of the atoms' spin on one O, it has 6 O at 2.08 to 2.34 Å, where Ta had 6 O at 1.83 to 2.15 Å.", "The functionals r²SCAN, HSE06 and DD-RSH-CAM agree that this defect can turn positive (a donor level) or negative (an acceptor level), but not on its charges: in r²SCAN and HSE06 it is stable at a charge of +1, −1 and −2; in DD-RSH-CAM at +1, 0, −1 and −2. A level counts here however deep it is, and needn't dope the crystal. Of the levels that can be compared, (−1/−2) differs most: r²SCAN, HSE06 and DD-RSH-CAM put it 82%, 77% and 75% of the way up their gaps, and differ by 7% of the gap. These results aren't independent: each hybrid starts from r²SCAN's structures and spins and tries no other charge, and r²SCAN takes HSE06's band edges.", "Across a series of dopants on Ta's site in this crystal, r²SCAN, HSE06 and DD-RSH-CAM mostly agree on the trend of the levels that all three give as values. Among 12 dopants, 37 pairs of those levels have the same charges and lie at least 5% of the gap apart in some functional, and all three put 31 of these pairs in the same order. That leaves out any level that one of them doesn't settle, on which they may agree less. On whether a dopant can turn positive, negative, both or neither anywhere in the gap, they agree for 11 of the 12 whose stable charges all three give."]}, "run_times": {"this_property": ["Our DFT code, r²SCAN single point (14 atoms, 60 k-points): 4 s on 4 vCPUs (AMD EPYC).", "Our DFT code, HSE06 single point with band energies (14 atoms, 36 k-points, bands at 7 k-points): 61 s on 16 vCPUs (AMD EPYC).", "Our DFT code, r²SCAN single point with band energies (14 atoms, 120 k-points, bands at 4 k-points): 8 s on 4 vCPUs (AMD EPYC).", "Our DFT code, r²SCAN DFPT Γ-point phonons, permittivity and Born charges with their ground state (14 atoms, 60 k-points, further k-points of its own for the field's response): 23 s on 16 vCPUs (AMD EPYC).", "pydefect, finite-size charge corrections, 47 runs: 1 to 4 s each on 4 vCPUs, summing to 1.9 min.", "Its runs, timed or not, include those on the perfect crystal, and the semilocal search for the defect's structures."]}}